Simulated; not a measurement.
{"material": "amorphous Si₆₀La₂₅Al₁₅ oxynitride with 48% N", "family": "silicate glasses and oxynitrides", "design": {"base": "Si", "second": "Al", "second_percent": 15, "third": "La", "third_percent": 25, "fourth": null, "fourth_percent": 0, "nitrogen": 48}, "nominal_atomic_percent": {"Al": 6.12, "La": 10.2, "N": 28.42, "O": 30.79, "Si": 24.47}, "method": "One cell of this glass, which learned potentials quenched from the melt and DFT then relaxed. One cell's values scatter about the glass's. Springs kept the hot anions from pairing. So fast a quench leaves more disorder than a real glass has, and the composition may really crystallise or unmix. VASP then calculated the cells in r²SCAN+rVV10 at one k-point, without spin. A cell counts as relaxed if no force is over 0.15 eV/Å. A learned potential proposes how the ions follow a strain or a field, and directions in which it slides are pinned. That can leave one cell's modulus a fifth too high. The moduli are Voigt's averages, an upper bound. Neighbours are counted within 1.32 times the cation's usual distance to its three nearest anions, and their means are over the cations. The mean bond length averages each kind of bond's median. The formation energy is from the elements' crystals and molecules, whose runs had their own cutoff and k-meshes, with no correction. The electrons' responses are plain r²SCAN's. The spectrum is of independent electrons on a finer mesh, with the empty bands raised by HSE06's shift. Tauc's line is fitted where α is 30,000 to 200,000 per cm, and no gap is given where it ends well below the cells' lowest transitions. The index is at 633 nm, from ε∞ in a finite field, with that spectrum's dispersion.", "check_against_measurements": {"summary": "Against measurements on dense films and bulk glasses of oxides and oxynitrides, this method's mean error, and its root-mean-square error in a change, were: density 1% low and 5% (45 cases); Young's modulus 18% low and 21% (29 cases); index 1% high and 3% (34 cases); dielectric constant κ 3% low and 37% (76 cases); Tauc gap 13% low and 23% (31 cases, and 1 with no value). Over amorphous materials of all sorts, they were 1% high and 2% for 50 bond lengths, and 1% high and 13% for 53 coordination numbers. No formation energy or thermal conductivity was compared.", "properties": {"density": {"bar": "met", "least_change_taken_as_resolved": "12%"}, "Young's modulus": {"bar": "missed, with an error in a change of 21% (23% among films), against a bar of 11% and 64% for predicting no change", "least_change_taken_as_resolved": "26%"}, "refractive index": {"bar": "missed, with an error in a change of 4.1% among films, against a bar of 3.5% and 19% for predicting no change", "least_change_taken_as_resolved": "7%"}, "dielectric constant κ": {"bar": "missed, with an error in a change of 37% (45% among films), against a bar of 15% and 90% for predicting no change", "least_change_taken_as_resolved": "45%"}, "Tauc gap": {"bar": "missed, with an error in a change of 23%, against a bar of 9% and 39% for predicting no change", "least_change_taken_as_resolved": "26%"}, "mean bond length": {"bar": "missed, with an error in a change of 2.7% among films, against a bar of 2% and 22% for predicting no change", "least_change_taken_as_resolved": "4%"}, "mean coordination number": {"bar": "missed, with an error in a change of 13% (15% among films), against a bar of 10% and 69% for predicting no change", "least_change_taken_as_resolved": "17%"}}}, "atoms_in_the_cell": {"Al": 6, "La": 10, "N": 28, "O": 30, "Si": 24}, "density_g_per_cm3": 4.13, "youngs_modulus_gpa": 134.179, "mean_coordination": 4.8, "mean_bond_length_angstrom": 2.06, "formation_energy_ev_per_atom": -2.248, "static_dielectric_constant": 13.984, "refractive_index": 1.973, "tauc_gap_ev": 4.435, "bulk_modulus_gpa": 98.169, "shear_modulus_gpa": 52.735, "electronic_dielectric_constant": 3.784, "hse06_gap_between_levels_at_gamma_ev": 4.548, "failures": [], "structure_from_the_learned_potential": {"cubic_cell_side_angstrom": 10.783, "positions_angstrom": {"Al": [[5.825, 10.208, 4.429], [5.089, 7.369, 4.156], [3.895, 9.786, 10.771], [2.464, 4.041, 1.055], [9.859, 4.161, 6.802], [8.632, 0.175, 7.626]], "La": [[1.335, 4.56, 8.63], [4.767, 1.435, 2.034], [10.007, 9.502, 4.296], [7.043, 7.199, 9.767], [8.496, 6.361, 2.156], [2.109, 2.716, 4.752], [5.067, 3.828, 9.75], [3.251, 9.08, 7.759], [8.894, 2.322, 4.181], [1.602, 7.411, 1.475]], "N": [[8.176, 4.489, 6.019], [2.6, 10.666, 0.975], [9.812, 4.357, 8.605], [10.605, 0.686, 1.715], [7.176, 3.184, 8.358], [2.294, 0.828, 6.902], [3.323, 8.205, 10.157], [9.338, 6.433, 4.361], [5.536, 5.161, 7.419], [7.663, 7.255, 6.46], [6.537, 5.977, 4.085], [10.707, 3.583, 3.975], [3.483, 0.353, 9.389], [10.337, 0.615, 7.92], [0.979, 1.436, 10.088], [6.546, 2.283, 0.477], [2.623, 5.417, 10.642], [10.637, 7.987, 6.058], [4.543, 3.532, 3.83], [5.043, 8.946, 3.32], [7.407, 0.53, 9.008], [9.112, 2.301, 10.483], [4.072, 6.202, 3.21], [7.704, 4.78, 10.568], [3.343, 2.583, 0.472], [10.173, 9.821, 10.304], [4.705, 7.423, 5.998], [2.112, 4.542, 2.809]], "O": [[5.092, 1.322, 7.635], [3.191, 3.001, 8.338], [0.583, 3.381, 1.117], [10.72, 5.761, 1.928], [5.765, 8.379, 8.254], [1.419, 6.649, 4.255], [0.369, 2.83, 6.685], [8.123, 0.029, 0.834], [8.428, 3.841, 2.242], [9.382, 7.922, 8.521], [0.296, 5.369, 6.358], [3.131, 5.225, 5.64], [1.039, 9.353, 8.686], [3.235, 6.382, 8.106], [0.387, 7.18, 10.293], [4.885, 0.939, 4.619], [1.222, 9.47, 2.985], [7.714, 1.246, 6.553], [9.596, 8.801, 1.964], [5.114, 6.141, 10.083], [2.227, 1.262, 3.105], [5.932, 4.587, 1.75], [5.409, 10.073, 0.88], [6.127, 9.605, 6.004], [7.159, 10.177, 3.162], [5.983, 2.993, 6.032], [8.737, 9.613, 6.555], [6.911, 7.997, 1.287], [6.748, 2.186, 3.537], [0.046, 0.744, 5.232]], "Si": [[0.048, 6.523, 5.236], [6.145, 8.147, 6.686], [9.583, 10.149, 1.077], [0.392, 4.347, 2.611], [7.26, 3.737, 1.12], [4.233, 5.941, 6.745], [3.475, 1.432, 7.989], [5.311, 4.953, 3.25], [8.561, 3.724, 9.486], [0.598, 1.171, 6.727], [9.16, 8.098, 6.881], [2.599, 1.198, 10.621], [0.318, 0.054, 9.267], [6.208, 9.233, 2.098], [7.712, 1.215, 10.559], [6.746, 4.116, 6.937], [6.703, 1.577, 7.824], [3.577, 6.588, 9.86], [10.605, 2.013, 0.496], [7.894, 6.004, 5.199], [5.565, 2.443, 4.6], [10.655, 8.408, 9.468], [2.724, 5.629, 4.016], [1.503, 0.105, 2.258]]}}, "structure_relaxed_by_dft": {"cubic_cell_side_angstrom": 10.758, "positions_angstrom": {"Al": [[5.874, 10.204, 4.444], [5.091, 7.368, 4.14], [3.903, 9.785, 0.002], [2.489, 4.05, 1.083], [9.824, 4.128, 6.773], [8.595, 0.165, 7.572]], "La": [[1.256, 4.677, 8.697], [4.733, 1.412, 2.06], [10.007, 9.421, 4.271], [7.067, 7.117, 9.701], [8.436, 6.297, 2.161], [2.101, 2.752, 4.799], [5.041, 3.824, 9.726], [3.291, 9.093, 7.717], [8.92, 2.215, 4.105], [1.545, 7.437, 1.41]], "N": [[8.141, 4.484, 6.017], [2.641, 10.686, 1.01], [9.743, 4.373, 8.578], [10.591, 0.678, 1.723], [7.142, 3.168, 8.351], [2.265, 0.842, 6.887], [3.287, 8.212, 10.17], [9.302, 6.436, 4.361], [5.513, 5.163, 7.43], [7.618, 7.247, 6.447], [6.511, 5.968, 4.078], [10.663, 3.579, 3.968], [3.461, 0.366, 9.37], [10.297, 0.577, 7.918], [0.983, 1.435, 10.07], [6.528, 2.228, 0.49], [2.636, 5.425, 10.649], [10.605, 7.939, 6.094], [4.505, 3.528, 3.837], [5.101, 8.951, 3.318], [7.383, 0.513, 8.96], [9.086, 2.268, 10.446], [4.057, 6.212, 3.197], [7.658, 4.742, 10.557], [3.36, 2.601, 0.479], [10.312, 9.725, 10.328], [4.681, 7.414, 5.988], [2.085, 4.549, 2.821]], "O": [[5.053, 1.344, 7.633], [3.134, 3.034, 8.318], [0.582, 3.374, 1.11], [10.671, 5.749, 1.892], [5.75, 8.338, 8.264], [1.394, 6.664, 4.249], [0.3, 2.786, 6.649], [8.143, 10.708, 0.771], [8.42, 3.798, 2.219], [9.298, 8.006, 8.502], [0.307, 5.321, 6.332], [3.107, 5.24, 5.634], [1.062, 9.319, 8.572], [3.231, 6.405, 8.112], [0.431, 7.044, 10.056], [4.906, 0.944, 4.608], [1.261, 9.445, 2.976], [7.681, 1.252, 6.509], [9.634, 8.722, 1.944], [5.114, 6.146, 10.083], [2.214, 1.286, 3.15], [5.908, 4.55, 1.76], [5.43, 10.072, 0.889], [6.058, 9.613, 6.047], [7.237, 10.162, 3.181], [5.937, 3.002, 6.042], [8.691, 9.605, 6.463], [6.949, 7.988, 1.271], [6.744, 2.226, 3.536], [0.023, 0.68, 5.214]], "Si": [[0.033, 6.496, 5.242], [6.114, 8.132, 6.686], [9.615, 10.087, 1.07], [0.375, 4.34, 2.594], [7.225, 3.685, 1.124], [4.206, 5.941, 6.746], [3.432, 1.46, 7.978], [5.279, 4.946, 3.251], [8.518, 3.698, 9.464], [0.563, 1.141, 6.711], [9.106, 8.097, 6.848], [2.604, 1.221, 10.607], [0.363, 0.039, 9.239], [6.258, 9.229, 2.088], [7.689, 1.172, 10.519], [6.72, 4.117, 6.938], [6.67, 1.57, 7.794], [3.578, 6.603, 9.863], [10.578, 2.002, 0.488], [7.864, 5.989, 5.194], [5.556, 2.462, 4.599], [10.674, 8.362, 9.366], [2.702, 5.653, 4.001], [1.519, 0.126, 2.276]]}}, "run_times": ["melt and quench on the learned potential PET-MAD-S 1.6 (with VASP's single points, to correct its pressure), 6 runs (98 to 101 atoms): 3,095 to 3,793 s each on 4 vCPUs (Intel Xeon).", "r²SCAN+rVV10 relaxation in VASP, 6 runs (98 to 101 atoms): 466 to 4,636 s each on 16 vCPUs (AMD EPYC).", "r²SCAN response to a field in VASP, 4 runs (98 atoms): 871 to 2,984 s each on 16 vCPUs (AMD EPYC, Intel Xeon).", "r²SCAN+rVV10 force constants in VASP, 4 runs (98 atoms): 718 to 1,255 s each on 16 vCPUs (AMD EPYC).", "r²SCAN+rVV10 elastic constants in VASP, 6 runs (98 to 101 atoms): 921 to 1,984 s each on 16 vCPUs (AMD EPYC).", "HSE06 levels in VASP, 4 runs (98 atoms): 199 to 245 s each on 16 vCPUs (AMD EPYC, Intel Xeon).", "r²SCAN optical spectrum in VASP, 4 runs (98 atoms): 595 to 1,161 s each on 16 vCPUs (AMD EPYC, Intel Xeon)."]}